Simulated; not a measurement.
{"material": "amorphous SiO₂/largely crystalline HfO₂ with an oxide layer of 75% Na and 25% Tb", "family": "dipole layers between amorphous silica and largely crystalline hafnia", "design": {"dopant": "Na", "codopant": "Tb", "share": 25}, "added_cations_1e14_per_cm2": {"Na": 5.44, "Tb": 1.81}, "method": "Learned potentials made this structure. NEP89 quenched the two films, and PET-MAD relaxed them, and then, with every mass set to 25 u, melted the middle of the stack at 5000 K, held it at 3200 K for 4.5 ps, cooled it to 1400 K in 9 ps and then to 100 K, and relaxed it. r²SCAN in our DFT code at 500 eV (PAW, Γ point, dipole correction) then relaxed it for up to 12 steps, towards 0.12 eV/Å. Atoms tagged 0 stayed where the potentials put them, and those tagged 2 moved as one body. The undoped stacks' and crystalline oxides' values were calculated beforehand in our DFT code, with the same PAW files. A threshold shift is the vacuum step of a blank, which is the same stack with a layer of HfO₂, less this stack's. The learned potential is poor for open 4f shells, so it melted Y in place of Tb, and only the DFT relaxation tells the two apart. There Tb is trivalent, with its 4f electrons held in the core, so their levels are left out of the gap.", "check_against_measurements": "This method missed its check: for six elements, differences between mean shifts were 0.32 V off, where 0.25 was allowed and predicting no change gives 0.44. That supports a large change's direction, and not its size. The other quantities are unchecked. No measured shift was compared for Na. No measured shift was compared for Tb.", "limits": "There is no silicon channel, gate metal or fixed charge, and the layer was put at the interface by hand. The potentials have no explicit long-range electrostatics. PET-MAD's energies favour large dipoles more than r²SCAN's do, so it probably exaggerates differences between layers. The slab's free faces can set its gap. The melt's height is fixed by an assumed volume for each oxide, which the added thickness mostly repeats.", "note": "This is one small glass. Its step scatters from glass to glass by 0.6 to 1.2 V, depending on the layer, so only the mean of many is a prediction. A state's shares are as our DFT code divides it among the atoms, and another division would give other shares.", "caution": "Some of these results are doubtful; see the notes after them.", "zero_of_the_shifts": "The blank only adds HfO₂ to HfO₂, which should shift nothing, yet its vacuum step lies 0.26 ± 0.05 V from that of the stack with no layer, for an unknown cause. So the zero of these shifts is unsure by about that much, and those from the blank were mostly more negative than the measured ones.", "threshold_shift_of_all_cells_V": {"mean": -1.317, "standard_error": 0.083, "cells": 126, "mean_from_the_stack_with_no_layer": -1.059}, "r2SCAN": {"vacuum_step_hafnia_less_silica_eV": -0.464, "slab_gap_eV": 4.151, "highest_filled_state_shares": {"O": 0.94, "Si": 0.0, "Hf": 0.04, "Na": 0.01, "Tb": 0.0}, "lowest_empty_state_shares": {"O": 0.55, "Si": 0.09, "Hf": 0.05, "Na": 0.3, "Tb": 0.02}, "threshold_shift_V": -0.964, "largest_force_left_eV_per_angstrom": 0.302, "dopants": {"Na": {"effective_coordination_number": 3.67, "oxygen_bond_angstrom": 2.351, "share_of_its_oxygens_on_Si": 0.25, "share_of_its_oxygens_on_Hf": 0.81}, "Tb": {"effective_coordination_number": 5.81, "oxygen_bond_angstrom": 2.297, "share_of_its_oxygens_on_Si": 0.42, "share_of_its_oxygens_on_Hf": 0.67}}, "Si_O_Si_bridges": 45, "oxygens_on_one_Si": 6, "O_O_bonds": 0}, "structure_from_the_learned_potentials": {"cell_angstrom": [10.5, 10.5, 28.0], "elements": "O Si Si Si O O O Si O O O Si Si O Si O Si Si Si O Si O O Si O O O Si Si O O O O O Si O O Si O O Si O O O O Si O O Si O O O O Si O Si O O O Si Si O O Si O O O O O O O O O O O O O O O Hf O O O Hf O O O Hf O O Hf O Hf O O O O Hf O O O Hf O O Hf O O Hf Hf Hf O O O Hf O Hf O O O O O Hf Hf Hf Hf O O O Hf Hf O O Hf O O O Hf Hf Hf O Hf O O O Na Tb Na O O Na Na O O O Na Na Tb O", "tags": "00111100000110111001000110100110001110100111110011010100111110001101111012212111111212121221211121122221122121122121221212122111122212221121222111111111111111", "positions_angstrom": [[3.377, 3.662, 5.765], [4.443, 4.417, 6.749], [7.161, 6.56, 8.913], [3.536, 0.409, 14.287], [7.736, 6.892, 12.071], [1.415, 6.366, 11.832], [4.053, 10.207, 8.214], [3.452, 9.07, 7.211], [10.32, 10.194, 5.579], [0.429, 7.787, 6.862], [9.6, 4.135, 7.077], [3.574, 8.743, 11.93], [4.741, 10.308, 9.729], [0.727, 4.237, 5.122], [4.593, 1.823, 11.869], [3.946, 0.838, 10.711], [0.901, 7.774, 11.182], [1.226, 7.245, 8.211], [0.24, 4.218, 8.195], [3.056, 4.766, 13.14], [5.361, 7.169, 6.694], [0.87, 9.965, 8.034], [9.397, 2.346, 5.088], [8.43, 8.054, 11.183], [0.728, 1.248, 9.917], [4.699, 8.564, 6.307], [8.249, 1.686, 11.083], [9.644, 3.925, 5.49], [10.428, 0.563, 8.709], [1.992, 8.911, 11.553], [9.008, 10.487, 9.3], [4.219, 6.012, 6.626], [7.773, 5.666, 7.721], [6.551, 6.678, 5.702], [0.754, 2.751, 10.507], [4.698, 3.187, 10.944], [10.257, 3.68, 9.61], [0.819, 9.331, 6.534], [3.561, 1.782, 13.268], [2.749, 7.837, 8.049], [1.814, 3.294, 5.968], [8.238, 7.568, 9.629], [2.13, 0.343, 15.081], [3.784, 9.627, 13.27], [5.956, 1.311, 12.496], [3.012, 5.856, 12.006], [6.019, 4.172, 6.357], [0.948, 5.666, 8.307], [7.801, 0.298, 10.363], [6.325, 0.248, 9.636], [9.992, 1.498, 7.456], [9.95, 8.129, 11.809], [1.41, 1.772, 5.558], [3.697, 3.965, 9.902], [2.364, 9.515, 6.083], [7.235, 5.285, 6.212], [3.795, 7.225, 12.477], [2.244, 3.301, 10.298], [0.651, 7.774, 9.613], [8.847, 2.814, 12.108], [7.199, 5.403, 11.586], [4.112, 3.984, 8.274], [5.928, 7.349, 8.222], [10.37, 1.303, 5.874], [6.646, 5.556, 10.074], [0.021, 2.777, 11.967], [1.483, 3.366, 7.566], [7.814, 9.53, 11.412], [4.543, 8.939, 10.636], [8.414, 4.326, 11.652], [3.549, 5.478, 10.504], [8.346, 4.826, 5.095], [10.397, 1.559, 17.127], [3.389, 5.303, 21.094], [10.388, 0.052, 21.091], [8.653, 1.326, 19.234], [6.888, 7.83, 20.904], [6.926, 1.501, 17.121], [8.274, 5.515, 14.993], [3.327, 8.15, 18.827], [5.031, 6.699, 19.271], [1.677, 1.424, 19.17], [8.674, 9.181, 18.753], [10.389, 3.829, 22.48], [5.125, 9.217, 19.002], [8.637, 2.535, 22.851], [8.674, 3.73, 18.319], [1.638, 1.166, 21.374], [3.378, 1.569, 17.207], [5.138, 7.788, 22.86], [3.389, 3.828, 22.477], [4.862, 0.319, 15.254], [5.14, 1.165, 21.374], [3.468, 4.257, 17.216], [1.67, 6.686, 19.268], [5.482, 3.974, 18.603], [3.387, 2.576, 20.891], [8.666, 0.09, 17.263], [5.116, 1.448, 19.168], [1.642, 4.975, 22.911], [3.388, 0.05, 21.088], [8.639, 6.421, 21.391], [1.638, 2.535, 22.845], [5.727, 3.114, 15.03], [1.664, 5.504, 17.377], [8.639, 10.232, 22.908], [10.389, 5.305, 21.098], [6.932, 8.05, 18.775], [10.388, 9.085, 22.487], [1.676, 0.158, 17.417], [0.079, 6.703, 17.178], [5.139, 2.534, 22.846], [10.381, 2.58, 20.893], [6.544, 4.816, 14.52], [5.139, 4.974, 22.91], [10.376, 7.986, 18.716], [10.38, 7.832, 20.905], [8.636, 7.789, 22.866], [10.499, 9.505, 17.002], [6.887, 2.578, 20.892], [6.708, 6.729, 17.261], [8.638, 1.168, 21.377], [7.009, 2.678, 18.76], [5.141, 6.417, 21.388], [6.89, 3.827, 22.479], [3.394, 9.489, 17.183], [4.98, 5.67, 15.406], [6.793, 9.447, 17.14], [5.118, 0.131, 17.488], [3.389, 9.083, 22.483], [6.891, 5.303, 21.096], [1.64, 10.23, 22.905], [10.316, 2.673, 18.799], [5.138, 10.23, 22.906], [1.636, 7.789, 22.858], [8.64, 4.976, 22.912], [5.032, 5.648, 17.534], [3.396, 2.82, 18.704], [6.889, 9.083, 22.486], [1.402, 3.931, 18.636], [1.639, 6.418, 21.388], [6.89, 0.05, 21.091], [3.386, 7.828, 20.903], [8.646, 6.767, 19.296], [0.057, 10.045, 14.575], [3.434, 3.772, 14.988], [10.411, 5.591, 13.955], [6.073, 5.015, 12.632], [1.594, 9.248, 18.95], [8.654, 5.614, 17.268], [10.097, 2.958, 15.318], [1.372, 4.573, 15.599], [8.465, 10.456, 15.267], [8.47, 2.61, 13.653], [3.89, 7.824, 15.183], [7.743, 7.935, 15.517], [6.83, 1.274, 14.518], [3.302, 6.822, 17.233]]}, "structure_after_r2SCAN": {"cell_angstrom": [10.5, 10.5, 28.0], "elements": "O Si Si Si O O O Si O O O Si Si O Si O Si Si Si O Si O O Si O O O Si Si O O O O O Si O O Si O O Si O O O O Si O O Si O O O O Si O Si O O O Si Si O O Si O O O O O O O O O O O O O O O Hf O O O Hf O O O Hf O O Hf O Hf O O O O Hf O O O Hf O O Hf O O Hf Hf Hf O O O Hf O Hf O O O O O Hf Hf Hf Hf O O O Hf Hf O O Hf O O O Hf Hf Hf O Hf O O O Na Tb Na O O Na Na O O O Na Na Tb O", "tags": "00111100000110111001000110100110001110100111110011010100111110001101111012212111111212121221211121122221122121122121221212122111122212221121222111111111111111", "positions_angstrom": [[3.377, 3.662, 5.765], [4.443, 4.417, 6.749], [7.176, 6.593, 8.895], [3.662, 0.345, 14.081], [7.719, 6.975, 12.04], [1.425, 6.379, 11.807], [4.053, 10.207, 8.214], [3.452, 9.07, 7.211], [10.32, 10.194, 5.579], [0.429, 7.787, 6.862], [9.6, 4.135, 7.077], [3.636, 8.686, 11.789], [4.787, 10.302, 9.673], [0.727, 4.237, 5.122], [4.653, 1.794, 11.732], [3.947, 0.826, 10.602], [0.915, 7.778, 11.157], [1.226, 7.245, 8.211], [0.24, 4.218, 8.195], [3.11, 4.696, 13.016], [5.361, 7.169, 6.694], [0.87, 9.965, 8.034], [9.397, 2.346, 5.088], [8.452, 8.112, 11.147], [0.732, 1.223, 9.927], [4.699, 8.564, 6.307], [8.28, 1.775, 10.961], [9.644, 3.925, 5.49], [10.428, 0.563, 8.709], [2.043, 8.899, 11.478], [9.01, 10.488, 9.279], [4.219, 6.012, 6.626], [7.773, 5.666, 7.721], [6.551, 6.678, 5.702], [0.778, 2.729, 10.506], [4.744, 3.18, 10.862], [10.28, 3.642, 9.594], [0.819, 9.331, 6.534], [3.663, 1.732, 13.114], [2.749, 7.837, 8.049], [1.814, 3.294, 5.968], [8.263, 7.605, 9.594], [2.235, 0.213, 14.798], [3.953, 9.57, 13.085], [6.038, 1.206, 12.221], [3.006, 5.812, 11.931], [6.019, 4.172, 6.357], [0.948, 5.666, 8.307], [7.797, 0.358, 10.323], [6.357, 0.257, 9.543], [9.992, 1.498, 7.456], [9.973, 8.19, 11.782], [1.41, 1.772, 5.558], [3.702, 3.95, 9.877], [2.364, 9.515, 6.083], [7.235, 5.285, 6.212], [3.838, 7.174, 12.349], [2.268, 3.258, 10.294], [0.629, 7.78, 9.594], [8.848, 2.945, 11.962], [7.244, 5.473, 11.521], [4.112, 3.984, 8.274], [5.928, 7.349, 8.222], [10.37, 1.303, 5.874], [6.62, 5.629, 10.048], [0.01, 2.784, 11.948], [1.483, 3.366, 7.566], [7.837, 9.591, 11.378], [4.607, 8.9, 10.509], [8.509, 4.456, 11.45], [3.504, 5.472, 10.408], [8.346, 4.826, 5.095], [10.585, 1.564, 16.717], [3.573, 5.397, 20.713], [10.572, 0.146, 20.71], [8.888, 1.376, 18.864], [7.071, 7.924, 20.522], [7.2, 1.557, 16.708], [8.507, 5.359, 14.835], [3.52, 8.244, 18.451], [5.22, 6.823, 18.899], [1.853, 1.439, 18.784], [8.879, 9.274, 18.368], [10.572, 3.923, 22.098], [5.333, 9.357, 18.686], [8.821, 2.629, 22.47], [8.979, 3.731, 17.822], [1.822, 1.259, 20.992], [3.4, 1.759, 16.694], [5.321, 7.881, 22.478], [3.573, 3.921, 22.095], [5.0, 0.271, 15.006], [5.324, 1.258, 20.992], [3.729, 4.377, 17.122], [1.854, 6.767, 18.905], [6.219, 4.278, 17.94], [3.571, 2.67, 20.509], [8.89, 0.131, 16.853], [5.273, 1.665, 18.716], [1.826, 5.069, 22.529], [3.572, 0.143, 20.706], [8.822, 6.515, 21.009], [1.821, 2.629, 22.463], [5.795, 2.947, 14.826], [1.895, 5.573, 17.131], [8.822, 10.326, 22.526], [10.573, 5.399, 20.717], [7.122, 8.188, 18.408], [10.571, 9.178, 22.105], [1.811, 0.175, 16.988], [0.271, 6.726, 16.779], [5.322, 2.628, 22.464], [10.565, 2.674, 20.511], [6.818, 4.542, 14.34], [5.323, 5.068, 22.528], [10.552, 8.039, 18.313], [10.563, 7.925, 20.523], [8.819, 7.882, 22.484], [10.669, 9.489, 16.578], [7.071, 2.672, 20.51], [6.898, 6.97, 16.837], [8.822, 1.262, 20.995], [7.283, 2.739, 18.344], [5.324, 6.51, 21.006], [7.074, 3.921, 22.097], [3.602, 9.641, 16.918], [5.228, 5.538, 15.098], [6.971, 9.574, 16.781], [5.324, 0.225, 17.157], [3.572, 9.177, 22.101], [7.074, 5.397, 20.714], [1.823, 10.324, 22.523], [10.518, 2.676, 18.412], [5.321, 10.324, 22.524], [1.819, 7.882, 22.476], [8.824, 5.07, 22.53], [5.295, 5.796, 17.148], [3.408, 2.809, 18.353], [7.072, 9.176, 22.104], [1.576, 3.97, 18.368], [1.822, 6.511, 21.006], [7.073, 0.144, 20.71], [3.57, 7.922, 20.521], [8.825, 6.864, 18.917], [0.203, 10.102, 14.115], [3.616, 3.674, 14.888], [10.646, 5.971, 14.365], [6.167, 4.953, 12.544], [1.742, 9.292, 18.549], [8.749, 5.701, 17.034], [10.032, 3.312, 15.143], [1.576, 4.554, 15.45], [8.662, 10.417, 14.86], [8.303, 2.826, 13.473], [4.152, 7.557, 14.674], [7.842, 7.926, 15.069], [6.94, 1.155, 14.25], [3.477, 6.94, 16.828]]}, "notes_on_the_results": {"known_limit": "Where our DFT code holds a lanthanide's 4f shell in the core, it uses pslibrary's PAW files with an added f projector. That projector was set by agreement with VASP, so a repeat in VASP isn't wholly independent. "}, "run_times": ["melt and quench of 2 cells with the learned potential PET-MAD, 64 runs (158 atoms): 2,491 to 6,196 s each on 4 vCPUs (AMD EPYC, Intel Xeon).", "r²SCAN relaxation in our DFT code, 127 runs (158 atoms): 100 to 1,220 s each on 16 vCPUs (AMD EPYC, Intel Xeon).", "HSE06 single point in our DFT code, 4 runs (158 atoms): 748 to 918 s each on 16 vCPUs (Intel Xeon)."]}